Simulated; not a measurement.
{"formula": "Ba2Fe2O5", "space_group": "C2/c", "property": "magnetic ground state among collinear orders", "method": {"name": "r²SCAN+U (U = 2.5 eV on Fe)", "program": "dft", "known_error": "On oxides and halides with a U in our tests, it told rightly whether a magnet has a net moment or is an antiferromagnet in 158 of 184, missed measured ordered moments by 0.3 μB on average, and gave an order to 10 of 11 that really have none. Its competing phases and elements may have used any of our builds. Put on one zero, their energies agreed within 0.13 meV per atom in nine of ten, but about one magnetic run in fifty ended in another state."}, "notes": ["The moments are spins alone, and a site's is that within a sphere whose radius is about 0.4 of its atom's shortest bond.", "A label such as O4 counts that element's sites, in the structure's order.", "In our tests on oxides, the gap in r²SCAN with a U missed measured ones by 0.5 eV on average, and was about as often too wide as too narrow."], "caution": "Some of these results are doubtful; see the notes after them.", "values": {"magnetic_order": "antiferromagnetic", "kind_of_order_is_decided_in_this_method": true, "net_moment_μB_per_formula_unit": 0.0, "site_moments_μB": {"Fe": [3.58, -3.58], "O4": [0.24, -0.24]}, "list_of_orders": [{"order": "the ground state's order (spins opposed in all of the Fe–Fe pairs at 3.76 Å, all at 3.80 Å and all at 3.86 Å)", "energy_meV_per_magnetic_atom": -239}, {"order": "spins opposed in all of the Fe–Fe pairs at 3.76 Å, all at 3.80 Å and none at 3.86 Å", "energy_meV_per_magnetic_atom": -177}, {"order": "spins opposed in none of the Fe–Fe pairs at 3.76 Å, all at 3.80 Å and all at 3.86 Å", "energy_meV_per_magnetic_atom": -157}, {"order": "spins opposed in all of the Fe–Fe pairs at 3.76 Å, none at 3.80 Å and all at 3.86 Å", "energy_meV_per_magnetic_atom": -156}, {"order": "parallel spins", "energy_meV_per_magnetic_atom": 0}]}, "structure": {"cell": {"a": 8.567, "b": 8.28, "c": 8.239, "beta": 91.08}, "sites": [["Ba", "8f", 0.2357, 0.4654, 0.7002], ["Fe", "8f", 0.0294, 0.2233, 0.975], ["O", "4a", 0, 0, 0], ["O", "4c", 0.25, 0.25, 0], ["O", "4e", 0, 0.7414, 0.25], ["O", "8f", 0.106, 0.347, 0.4147]], "relaxed_in": "r²SCAN+U (U = 2.5 eV on Fe)", "starting_structure": "a calculated one from the Open Quantum Materials Database"}, "ground_state": {"method": "r²SCAN+U", "program": "dft", "energy_above_hull_meV_per_atom": 21}, "notes_on_the_results": {"notes": ["By their coarse meshes of k-points, the list's energies can be several meV off.", "The crystal lies 21 meV per atom above another structure of this formula, one from the Materials Project in space group P2_1/c.", "Spins are opposed in all of the Fe–Fe pairs at 3.73 Å and in all at 3.76 Å. The spins form alternating (111) layers, 2.4 Å apart. The pairs that O bridges at over 140° are Fe–O–Fe at 3.73 to 3.82 Å (162 to 180°), all opposed.", "This is the lowest state found from 11 collinear starts. The list's distances and energies, per Fe, are from rougher runs with fewer k-points, on the structure relaxed from parallel spins. With the two compared states relaxed and with the full k-points, this state lies 249 meV per Fe below parallel spins. The list leaves out further states, from −121 up."]}}